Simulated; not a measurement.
{"formula": "Tm3B5O12", "space_group": "Pmna", "property": "point defect", "of": {"defect": "Ge on B's site", "site": ["B", "4h", 0, 0.4626, 0.8506]}, "method": {"name": "r²SCAN supercell at one k-point, searched from several starting structures in PBEsol, relaxed in VASP, given its energies by single points in our DFT code, corrected for its size, and set against HSE06's band edges", "program": "VASP 6.6.1 for the supercells' structures, with our DFT code for their energies, our DFT code for the band edges and the permittivity, and pydefect 0.10.1 for the correction", "known_error": "Twenty donors' levels were 0.15 eV from measured ones on average, but the seven deeper than 0.1 eV were 0.4 off and the worst 1.4; formation energies were 0.5 eV off for Schottky and Frenkel pairs, nearly all in halides, and a like calculation of neutral oxygen vacancies was 0.8 eV off. All those tests but the oxygen vacancies' had VASP's energies for the supercells, and not our DFT code's. The cells weren't relaxed again in our DFT code, which would usually change the energies only slightly."}, "notes": ["Aligned by the mean electrostatic potential, HSE06's valence-band top lies 0.82 eV below r²SCAN's, and its conduction-band bottom 0.38 eV above r²SCAN's, whose gap is 5.97 eV with the supercell's settings. The 4f electrons of Tm are held in the core, so any band edge, level or trapping that they would bring is left out. Unless it is said below, a deep level stays put while those edges move, so its depth changes by that edge's shift.", "The remaining notes are on the crystal's structure and ground state.", "The measured crystal that matches it was made under high pressure, and may be only metastable at normal pressure.", "Tm is calculated as trivalent, with its 4f electrons held in the core, so their moment and levels are left out. Its PAW file is pslibrary's, regenerated with an added f projector that was set by agreement with VASP.", "The gap in r²SCAN is usually too narrow, but the 4f levels that are left out, above all Pr's and Tb's, can really lie inside a wide gap, and make the real one narrower still."], "caution": "Some of these results are doubtful; see the notes after them.", "values": {"host_band_gap_eV": 7.17, "stable_charges": [1, -1], "further_charges_may_be_stable": true, "transition_levels": [{"charges": "+1/-1", "above_valence_band_eV": 5.21, "below_conduction_band_eV": 1.96}], "formation_energy_with_fermi_level_at_valence_band_top_eV": {"+1": -2.51, "0": 3.35, "-1": 7.9}, "formation_energy_with_fermi_level_in_mid_gap_eV": 1.07, "growth_for_these_energies": {"favours_the_defect": "most", "chemical_potentials_from_elements_at_0_K_eV": {"Ge": 0.0, "B": -2.4}, "in_equilibrium_with": ["the phases into which the crystal would decompose, in its place", "elemental Ge", "solid TmBO₃ (structure by analogy)", "solid GeO₂ from the Materials Project"]}}, "structure": {"cell": {"a": 12.738, "b": 4.569, "c": 12.42}, "sites": [["Tm", "4e", 0.1323, 0, 0], ["Tm", "8i", 0.1354, -0.0019, 0.3065], ["B", "4f", 0.3384, 0.5, 0], ["B", "4h", 0, 0.4567, 0.6263], ["B", "4h", 0, 0.4626, 0.8506], ["B", "8i", 0.2019, 0.4678, 0.1509], ["O", "4g", 0.25, 0.3402, 0.25], ["O", "4h", 0, 0.2417, 0.9301], ["O", "4h", 0, 0.2399, 0.3602], ["O", "4h", 0, 0.3034, 0.7386], ["O", "8i", 0.095, 0.3392, 0.1452], ["O", "8i", 0.0959, 0.3346, 0.5743], ["O", "8i", 0.2042, 0.2212, 0.8483], ["O", "8i", 0.2332, 0.3085, 0.4356]], "relaxed_in": "r²SCAN", "starting_structure": "a measured one from the Crystallography Open Database"}, "ground_state": {"method": "r²SCAN", "program": "our DFT code", "energy_above_hull_meV_per_atom": 5, "magnetic_order_without_4f_moments": "none"}, "notes_on_the_results": {"notes": ["Charges from +1 to −3 were calculated, in a supercell of 160 atoms whose images lie 9.1 Å apart. There, at one mean-value k-point, away from Γ, VASP relaxed 20 defect structures with PBEsol, and then, with r²SCAN, the best at each charge that the defect held. A relaxation stops, often at its first step in the second functional, once it is predicted to gain under 4 meV more in the first or 8 meV in the second, and that gain is counted. One that runs out of steps may have up to 50 meV left. The size correction (after Kumagai and Oba) uses a static permittivity of 9.5 to 9.9 by axis. Of three sites it is on the one that is lowest at a charge of +1, by 1.15 and 1.26 eV in PBEsol. Its other charges were started only there, and on another site its levels may differ. Of the four sites that B has, only three were calculated.", "The formation energies and levels are from single points in our DFT code with r²SCAN, at the same k-point, on the structures that VASP relaxed: the perfect cell's and the defect's at charges of +1, 0, −1, −2 and −3. The elements' energies are our DFT code's too, as the chemical potentials are. The structures, the spins, the orbitals that decide which states count and the relaxation that follows a capture are VASP's. So are r²SCAN's own gap and band edges above. Our DFT code holds the 4f electrons of Tm in the core too, with an f projector that was set by agreement with VASP.", "The level (+1/−1) takes more than one electron at once (negative U), and there the charge 0 lies 0.66 eV higher.", "At a charge of +1, it has 4 O at 1.69 to 1.77 Å, where B had 4 O at 1.41 to 1.57 Å. At a charge of −1, it has 4 O at 1.88 to 1.98 Å, where B had 4 O at 1.41 to 1.57 Å, and lies 0.5 Å off the site, and one O atom has moved 1.2 Å off its site. At a charge of −3, it has 2 O at 1.84 to 2.24 Å, where B had 4 O at 1.41 to 1.57 Å, and lies 1.2 Å off the site, and one O atom has moved 0.8 Å off its site.", "These energies put the crystal 5 meV per atom above its competing phases of other formulas, which is within the functional's error, so it is taken as level with them, which narrows the chemical potentials' range or fixes them.", "The following capture's numbers are only for information, and aren't settled, since the energy of one of its two charges isn't. At a charge of −3 the defect can capture a hole from the valence-band top, which frees 6.41 eV. The atoms then move, by 2.6 amu^½ Å in mass-weighted distance, and give 0.96 eV to phonons, so the emission peaks at 5.45 eV. Of that relaxation, 0.30 eV is the correction for the cell's size, mostly for the ions' polarisation beyond it. The motion and its forces are only those within the cell. By the forces that set off that motion, the phonons' mean energy is 69 meV, and so the Huang–Rhys factor is 14. That makes the band 0.60 eV wide at half its height in the cold, and 0.65 eV at 300 K. The two states' parabolas cross 7.8 eV up, which is the classical barrier to capture without light. Any error in HSE06's gap passes into these energies. This capture is at the level (−2/−3), 6.41 eV above the valence-band top and 0.76 eV below the conduction-band bottom. That isn't among the levels above, since the state at a charge of −2 misses being stable by 0.04 eV where it comes nearest. In that state, with one unpaired electron and 57% of the atoms' spin on one Ge and two Tm, it has 3 O at 1.82 to 2.06 Å, where B had 4 O at 1.41 to 1.57 Å, and lies 1.0 Å off the site, and one O atom has moved 0.8 Å off its site.", "At a charge of −3, but for the move of the conduction-band bottom to HSE06's, electrons are bound hardly more deeply than in the perfect crystal, if at all, and may lie on the host. So that charge isn't counted. Whether a charge more negative than −1 is stable isn't known, since that turns on an energy that this method can't give.", "These numbers aren't settled, and are only for information. With the Fermi level at the valence-band top, the formation energy came out at 14.38 eV at a charge of −2 and 20.79 eV at −3. Counted from the valence-band top, the runs put the level (−1/−3) at 6.45 eV.", "O₂ is taken as no richer than at 1000 K and 1 bar, and all else is at 0 K. With the Fermi level less than 2.51 eV above the valence-band top its energy is below zero, so it would form until it had pushed the Fermi level back.", "Only the nearest neighbours are listed, so longer bonds may be left out. HSE06 often makes so wide a gap too narrow, by a few tenths of an eV or, in the widest, by over 2 eV, so levels may lie further from one edge or both than is given, and one just inside the true gap may be missed. The edges' error also passes into the formation energies of charged states, and of those with a shallow or localised carrier."]}, "run_times": {"this_property": ["Our DFT code, r²SCAN single point, 7 runs: from 38 s (160 atoms, 1 k-point, charged cell) to 7.3 min (160 atoms, 1 k-point, spin-polarised, charged cell) on 16 vCPUs (Intel Xeon), summing to 18 min.", "Our DFT code, HSE06 single point with band energies (80 atoms, 8 k-points, bands at 2 k-points): 10 min on 32 vCPUs (Intel Xeon).", "Our DFT code, r²SCAN single point with band energies (80 atoms, 32 k-points, bands at 4 k-points): 40 s on 16 vCPUs (Intel Xeon).", "Our DFT code, r²SCAN DFPT Γ-point phonons, permittivity and Born charges with their ground state (80 atoms, 12 k-points): 76 min on 16 vCPUs (Intel Xeon).", "pydefect, finite-size charge corrections, 23 runs: 3 to 4 s each on 4 vCPUs (AMD EPYC), summing to 71 s.", "Its runs, timed or not, include those on the perfect crystal, and any on an element, but not those behind its hull of competing phases."]}}